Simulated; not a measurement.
{"step": "Hf(NH3)Br* → HfBr* + NH3*", "face": "HfN(100)", "about": "Part of a network of reactions for the thermal atomic layer deposition of HfN on itself. The slab was cut from the crystal at rev-vdW-DF2's lattice (a = 4.529 Å), and is 6.9 Å thick, with its lowest 50% of atoms held and Hf and N outermost. In rev-vdW-DF2 it had the lowest surface energy of 6 endings with the film's own formula, of 6 low-index faces that aren't polar, each in its smallest cell. In rev-vdW-DF2's tests of this slab with Cl, CO and an adatom, a finer k-mesh than the energies' moved an energy of adsorption by up to 0.02 eV (1.1%), a wider cell (where the site was the same) by 0.01 eV (0.6%), and more held layers by 0.07 eV (3.0%), where the percentages are of those energies' mean size. Its low work function can bring the program's warning of density in the vacuum, but 7.5 Å more vacuum moved the energies of NH₃, NH₂ and Br by at most 0.001 eV (0.1% of their binding). Vibrations are taken on a rigid slab, so by the reduced mass the stretch of a bond to one of its N, other than H's, can be a quarter or more too low.", "method": "Plane-wave PAW DFT in our DFT code. rev-vdW-DF2 made the structures and vibrations, from starts that learned potentials proposed, and r²SCAN+rVV10, optB88-vdW and RPBE are single points on those structures. optB88-vdW is close kin to rev-vdW-DF2, so their agreement shows little, and RPBE has no dispersion, so it binds large fragments too weakly. A star marks what is adsorbed. Each fragment is alone in its cell on a clean face, where a film that grows is crowded and rough. Energies are electronic, with no zero-point energy unless they say so. The slab is Hf40N40, with its lowest 40 atoms held, in a cell of 1.03 nm² by 25 Å, with a dipole correction. Its k-mesh is 2×2 shifted for structures and 3×3 for energies, which are extrapolated from a Gaussian smearing of 0.2 eV. Each energy had a search for lower electronic states. rev-vdW-DF2's also tested for a magnet, and the other methods have spin only where it found one. Wavenumbers are with the slab held still, so by the reduced mass the stretch of a bond to one of its atoms is too low, by up to about half where that atom is much the lighter. Reactants and products are each at their lowest found, and apart, from runs that aren't among those timed here. Atoms count as bonded within 1.22 times the sum of their covalent radii plus 0.1 Å, and hollows of different stacking aren't told apart.", "search": "The learned potential PET-MAD began 18 scans and 40 guesses with the bonds half made, and refined the lowest, which it also tried at 24 other places. Another learned potential climbed from 32 copies of the lowest tops. DFT tried 3 of the lowest paths, and a lower one may exist. Moves between sites and conformers are taken to be faster than the step. One calculator jumped between all these structures, which is the likely cause of any warning on its trajectory's energy.", "known_errors": ["Against 15 barriers of small molecules on Ru, Rh, Ir and NiAl, derived from measurements (three are those of functionals that match molecular beams, one of them RPBE), the mean absolute error was 0.41 eV (46% of the mean size) in rev-vdW-DF2, 0.50 (55%) in r²SCAN+rVV10, 0.35 (39%) in optB88-vdW and 0.16 (18%) in RPBE. On average rev-vdW-DF2 put the 7 from the gas 0.56 eV (77%) too low, the 5 splittings on the surface 0.29 eV (31%) too low and the 3 recombinations 0.28 eV (22%) too high. In rev-vdW-DF2, 29 differences between them of over 0.2 eV (0.87 on average) were 58% off, and 86% had the right sign. So rev-vdW-DF2 missed our pass mark (0.2 eV and 25%, with differences under 50% off and 85% right in sign). RPBE met it. Trends between faces are barely tested. No measured case had a halogen, a precursor or a large ligand, or was on Mo or a silicide.", "In all 26 whole reactions that were checked against tabulated enthalpies (of metal halides, carbonyls and RuO₄), all four methods put the way from the gaseous precursor to the film too far uphill, by a mean 1.6 to 1.9 eV a molecule (47% to 57% of the mean size). Their spread doesn't show this error, and how it's shared among the steps is unknown.", "A random 162 steps were searched again on PET-MAD alone, about three times as hard and from another seed. In rev-vdW-DF2 its top was over 0.1 eV lower (about 14% of a typical barrier) in 24, and that much higher in 11. Only 10 of the lower ones were converged saddles that lead to the products, and those were at most 0.5 eV lower.", "As a test of the program alone, VASP made r²SCAN+rVV10 single points on the same structures for 1099 steps of smaller fragments without spin. Its barriers differed from our DFT code's by a mean 0.004 eV (0.6% of their mean size), and by at most 0.03."], "outcome": "The top is a saddle that was converged on DFT's forces, with a negative curvature along its mode. DFT relaxations from its two sides gave the structures before and after it. Those could stop at 0.05 eV/Å, so either may be a shelf and no true minimum.", "top_above_the_reactants_eV": {"rev-vdW-DF2": 0.79, "r²SCAN+rVV10": 0.82, "optB88-vdW": 0.75, "RPBE": 0.94, "range": "0.19 eV, 23% of their mean size (0.07 eV without RPBE)"}, "reaction_energy_eV": {"rev-vdW-DF2": 0.08, "r²SCAN+rVV10": 0.09, "optB88-vdW": 0.06, "RPBE": 0.26, "range": "0.20 eV, 163% of their mean size (0.03 eV without RPBE)", "signs": "agree"}, "rates": {"about": "By transition-state theory, at kT/h over the highest in free energy of the top and the two sides, with no tunnelling, diffusion or count of equivalent paths. Where two fragments meet, a constant is per site, and is to be multiplied by both coverages. The adsorbate's atoms vibrate harmonically on a rigid slab, with imaginary modes and those under 50 cm⁻¹ raised to that, which understates the entropy of what is loosely bound.", "°C": [200, 300, 400], "forward": {"rev-vdW-DF2_zero_point_change_to_the_top_eV": -0.04, "rev-vdW-DF2_prefactor_over_the_top_at_300_°C_per_s": "1.8e+12", "log10_rate_constant_per_s": {"rev-vdW-DF2": [4.2, 5.7, 6.7], "r²SCAN+rVV10": [3.8, 5.3, 6.4], "optB88-vdW": [4.6, 5.9, 6.9], "RPBE": [2.6, 4.3, 5.5], "range": [2.0, 1.6, 1.4], "range_without_RPBE": [0.8, 0.6, 0.5]}}, "backward": {"rev-vdW-DF2_zero_point_change_to_the_top_eV": -0.04, "rev-vdW-DF2_prefactor_over_the_top_at_300_°C_per_s": "3.9e+12", "log10_rate_constant_per_s": {"rev-vdW-DF2": [5.5, 6.8, 7.7], "r²SCAN+rVV10": [5.2, 6.6, 7.5], "optB88-vdW": [5.6, 6.8, 7.7], "RPBE": [5.8, 7.0, 7.9], "range": [0.6, 0.4, 0.4], "range_without_RPBE": [0.4, 0.2, 0.2]}}}, "in_rev-vdW-DF2": {"apart": {"Hf(NH3)Br*": "Hf to 4 Hf and 1 N; Br to 1 Hf", "HfBr*": "Hf to 4 Hf and 1 N; Br to 1 Hf", "NH3*": "N to 1 Hf"}, "along_the_path": {"before": {"eV_against_the_top_on_the_structures_mesh": -0.51, "parting_Hf1–N3_Å": 2.36, "bonded": "Hf to 4 Hf and 1 N; Br to 1 Hf"}, "top": {"eV_against_the_top_on_the_structures_mesh": 0.0, "parting_Hf1–N3_Å": 3.71, "bonded": "Hf to 4 Hf and 1 N; Br to 1 Hf; N to 1 Hf"}, "after": {"eV_against_the_top_on_the_structures_mesh": -0.91, "parting_Hf1–N3_Å": 4.85, "bonded": "Hf to 4 Hf and 1 N; Br to 1 Hf; N to 1 Hf"}}, "at_the_top": {"bonds_to_the_slab_Å": {"Hf1–N(s)": [2.07], "Hf1–Hf(s)": [3.0, 3.06, 3.1, 3.18], "Br2–Hf(s)": [2.9], "N3–Hf(s)": [2.79]}, "own_bonds_Å": {"Hf1–Br2": 2.64, "N3–H4": 1.03, "N3–H5": 1.03, "N3–H6": 1.03}, "bader_charge_e": -0.21, "bader_charges_e": {"Hf1": 0.57, "Br2": -0.71, "N3": -1.1, "H4": 0.33, "H5": 0.34, "H6": 0.35}, "work_function_eV": {"clean": 2.87, "with_it": 3.04}, "d_band_centre_of_the_bonded_atoms_when_clean_eV": 1.44, "moment_of_the_cell_μB": 0.96, "largest_move_of_a_slab_atom_Å": 0.19, "wavenumbers_cm-1": "193i 39 62 73 77 82 122 148 164 176 323 421 1107 1541 1570 3213 3345 3392", "structure_Å": "Hf1 0.00 0.00 2.01; Br2 2.26 -1.07 2.84; N3 -3.64 0.60 2.41; H4 -4.62 0.73 2.73; H5 -3.08 1.30 2.91; H6 -3.31 -0.31 2.75; Hf(s) 0.88 2.10 -0.04; Hf(s) 1.95 -1.00 -0.04; Hf(s) -2.26 1.04 0.03; Hf(s) -1.17 -2.02 -0.03; N(s) -0.15 0.05 -0.06"}}, "run_times": ["a search for a fragment's poses with the learned potential PET-MAD (86 atoms): 510 s on 16 vCPUs (AMD EPYC).", "a search for a step's saddles with the learned potential PET-MAD (86 atoms): 1,694 s on 16 vCPUs (AMD EPYC).", "rev-vdW-DF2 search for a saddle and its ends in our DFT code, with the learned potential PET-MAD choosing the steps (86 atoms): 2,651 s on 16 vCPUs (AMD EPYC).", "rev-vdW-DF2 relaxation of a slab in our DFT code (80 atoms): 41 s on 16 vCPUs (AMD EPYC).", "rev-vdW-DF2 single point on a slab in our DFT code, with a search for lower electronic states, 3 runs (80 to 86 atoms): 50 to 641 s each on 16 vCPUs (AMD EPYC, Intel Xeon).", "r²SCAN+rVV10 single point on a slab in our DFT code, with a search for lower electronic states, 2 runs (80 to 86 atoms): 185 to 1,507 s each on 16 vCPUs (AMD EPYC).", "optB88-vdW single point on a slab in our DFT code, with a search for lower electronic states, 2 runs (80 to 86 atoms): 68 to 416 s each on 16 vCPUs (AMD EPYC).", "RPBE single point on a slab in our DFT code, with a search for lower electronic states, 2 runs (80 to 86 atoms): 60 to 503 s each on 16 vCPUs (AMD EPYC).", "searches for saddles and their ends with a learned potential, and not DFT (86 atoms): 33 s on one shared H100.", "rev-vdW-DF2 force constants of an adsorbate by finite differences in our DFT code (86 atoms): 2,210 s on 16 vCPUs (Intel Xeon)."]}